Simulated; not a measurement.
{"formula": "C14H14N4O3S", "space_group": "P2_1", "property": "orbital make-up of the electronic states", "method": {"name": "r²SCAN+rVV10, with Löwdin's projections of the states", "program": "our DFT code", "known_error": "In our tests on 61 crystals, our DFT code and VASP agreed within 0.05 eV on a centre and 1 point on a share nine times in ten, but another choice of orbitals often changes a share by 10 to 60% of itself, and typically moves a centre by 0.1 eV, or by 0.3 for an early metal's d and 0.7 for a metal's p."}, "notes": ["Our DFT code projects the states on free atoms' orbitals, made orthogonal by Löwdin's method, and our own script averages over energy, so counts and shares are approximate.", "A shell's centre is the mean energy of the middle 80% of its filled states, over all its element's atoms, and its marks are the means around their 10% and 90% points. Its count includes its share of the bonds, so a formally empty shell has one too.", "Energies are from the valence-band top, and states are counted down to −12 eV. A shell may have gaps between its marks, so its centre is a mean and needn't be a level. Weight in a distant band can pull a mark far out, and the centre too.", "The shares of the highest filled and the lowest empty state are means over any states that are degenerate with them. Those within 0.3 eV can differ, since a flatter band nearby can outweigh that state.", "The rest of the states lies in shells that aren't named, such as most elements' outer s, or in no orbital, as between the atoms.", "The remaining notes are on the crystal's structure and ground state.", "In a crystal of molecules, the gap in r²SCAN+rVV10 was typically 35 to 45% narrower than by G₀W₀ in our tests."], "caution": "Some of these results are doubtful; see the notes after them.", "values": {"filled_shells": {"C 2p": {"electrons_per_atom": 2.6, "centre_eV": -5.28, "lower_mark_eV": -9.7, "upper_mark_eV": -1.2}, "H 1s": {"electrons_per_atom": 0.6, "centre_eV": -6.56, "lower_mark_eV": -10.5, "upper_mark_eV": -3.3}, "O 2p": {"electrons_per_atom": 4.7, "centre_eV": -3.17, "lower_mark_eV": -7.1, "upper_mark_eV": -0.8}, "N 2p": {"electrons_per_atom": 3.6, "centre_eV": -6.25, "lower_mark_eV": -10.8, "upper_mark_eV": -1.6}, "S 3p": {"electrons_per_atom": 4.4, "centre_eV": -1.05, "lower_mark_eV": -4.6, "upper_mark_eV": 0.0}}, "shares_within_0.3_eV_of_the_valence_band_top_percent": {"S 3p": 85, "C 2p": 5, "O 2p": 5, "N 2p": 2, "the rest": 3}, "shares_within_0.3_eV_of_the_conduction_band_bottom_percent": {"C 2p": 68, "O 2p": 14, "N 2p": 7, "S 3p": 6, "H 1s": 1, "the rest": 4}, "shares_of_the_highest_filled_state_percent": {"S 3p": 83, "O 2p": 7, "C 2p": 6, "N 2p": 2, "the rest": 3}, "shares_of_the_lowest_empty_state_percent": {"C 2p": 69, "O 2p": 13, "N 2p": 7, "S 3p": 5, "H 1s": 1, "the rest": 5}}, "structure": {"cell": {"a": 5.404, "b": 17.906, "c": 6.987, "beta": 97.02}, "sites": [["C", "2a", 0.0328, 0, 0.0284], ["C", "2a", 0.0809, 0.2505, 0.609], ["C", "2a", 0.1082, 0.406, 0.599], ["C", "2a", 0.1051, 0.6807, 0.9316], ["C", "2a", 0.1047, 0.8694, 0.4877], ["C", "2a", 0.1181, 0.7916, 0.4788], ["C", "2a", 0.1476, 0.5534, 0.0948], ["C", "2a", 0.1465, 0.7555, 0.9594], ["C", "2a", 0.2405, 0.2419, 0.1751], ["C", "2a", 0.2656, 0.6141, 0.9769], ["C", "2a", 0.2952, 0.2873, 0.6904], ["C", "2a", 0.3073, 0.3648, 0.6893], ["C", "2a", 0.3158, 0.9089, 0.6001], ["C", "2a", 0.4696, 0.5309, 0.3674], ["H", "2a", 0.0703, 0.1901, 0.6113], ["H", "2a", 0.0875, 0.3488, 0.1006], ["H", "2a", 0.0401, 0.5812, 0.1981], ["H", "2a", 0.1212, 0.4664, 0.5932], ["H", "2a", 0.211, 0.1219, 0.189], ["H", "2a", 0.2697, 0.9984, 0.4121], ["H", "2a", 0.2854, 0.7635, 0.5423], ["H", "2a", 0.3174, 0.5891, 0.8442], ["H", "2a", 0.3076, 0.7868, 0.0183], ["H", "2a", 0.4272, 0.2551, 0.2369], ["H", "2a", 0.3621, 0.455, 0.1631], ["H", "2a", 0.4533, 0.2542, 0.7515], ["H", "2a", 0.4367, 0.6329, 0.0624], ["H", "2a", 0.4729, 0.3934, 0.7567], ["O", "2a", 0.0315, 0.9331, 0.9807], ["O", "2a", 0.1723, 0.0286, 0.1675], ["O", "2a", 0.4476, 0.8774, 0.7323], ["N", "2a", 0.0699, 0.2917, 0.1077], ["N", "2a", 0.1378, 0.1745, 0.1526], ["N", "2a", 0.3399, 0.5091, 0.2031], ["N", "2a", 0.3534, 0.9816, 0.5457], ["S", "2a", 0.4304, 0.614, 0.4715]], "relaxed_in": "r²SCAN+rVV10", "starting_structure": "a measured one from the Crystallography Open Database"}, "ground_state": {"method": "r²SCAN+rVV10", "program": "our DFT code", "energy_above_hull_meV_per_atom": 180, "magnetic_order": "none"}, "notes_on_the_results": {"notes": ["What a shell has below the lowest energy that is counted, as in the 2s bands of N, O and F, is left out, so its count can be short. That limit may run through a band here, so the marks and centres of H 1s and N 2p may depend on it.", "The remaining notes are on the crystal's structure and ground state.", "Its volume ends 6% smaller than in the measured structure from which it began. The calculation leaves out thermal and zero-point expansion."]}, "run_times": {"this_property": ["Our DFT code, r²SCAN+rVV10 single point with density of states (72 atoms, 60 k-points, 352-point k-mesh for the density of states): 7.3 min on 16 vCPUs (Intel Xeon)."]}}